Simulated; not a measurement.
{"material": "amorphous SiO₂/largely crystalline HfO₂ with an oxide layer of 75% Nb and 25% La", "family": "dipole layers between amorphous silica and largely crystalline hafnia", "design": {"dopant": "Nb", "codopant": "La", "share": 25}, "added_cations_1e14_per_cm2": {"La": 1.81, "Nb": 5.44}, "method": "Learned potentials made this structure. NEP89 quenched the two films, and PET-MAD relaxed them, and then, with every mass set to 25 u, melted the middle of the stack at 5000 K, held it at 3200 K for 4.5 ps, cooled it to 1400 K in 9 ps and then to 100 K, and relaxed it. r²SCAN at 500 eV (PAW, Γ point, dipole correction) then relaxed it for up to 12 steps, towards 0.12 eV/Å. Atoms tagged 0 stayed where the potentials put them, and those tagged 2 moved as one body. The undoped stacks' and crystalline oxides' values were calculated beforehand in the DFT code, with the same PAW files. A threshold shift is the vacuum step of a blank, which is the same stack with a layer of HfO₂, less this stack's.", "check_against_measurements": "This method missed its check: for six elements, differences between mean shifts were 0.32 V off, where 0.25 was allowed and predicting no change gives 0.44. That supports a large change's direction, and not its size. The other quantities are unchecked. No measured shift was compared for Nb.", "limits": "There is no silicon channel, gate metal or fixed charge, and the layer was put at the interface by hand. The potentials have no explicit long-range electrostatics. PET-MAD's energies favour large dipoles more than r²SCAN's do, so it probably exaggerates differences between layers. The slab's free faces can set its gap. The melt's height is fixed by an assumed volume for each oxide, which the added thickness mostly repeats.", "note": "This is one small glass. Its step scatters from glass to glass by 0.6 to 1.2 V, depending on the layer, so only the mean of many is a prediction. A state's shares are as the DFT code divides it among the atoms, and another division would give other shares.", "zero_of_the_shifts": "The blank only adds HfO₂ to HfO₂, which should shift nothing, yet its vacuum step lies 0.26 ± 0.05 V from that of the stack with no layer, for an unknown cause. So the zero of these shifts is unsure by about that much, and those from the blank were mostly more negative than the measured ones. This layer's mean shift is negative from the blank and positive from the stack with no layer, so the calculation doesn't show which way it moves a threshold.", "threshold_shift_of_all_cells_V": {"mean": -0.256, "standard_error": 0.071, "cells": 127, "mean_from_the_stack_with_no_layer": 0.009}, "r2SCAN": {"vacuum_step_hafnia_less_silica_eV": -0.811, "slab_gap_eV": 3.223, "highest_filled_state_shares": {"O": 0.96, "Si": 0.0, "Hf": 0.04, "Nb": 0.0, "La": 0.0}, "lowest_empty_state_shares": {"O": 0.33, "Si": 0.02, "Hf": 0.0, "Nb": 0.64, "La": 0.0}, "threshold_shift_V": 0.037, "largest_force_left_eV_per_angstrom": 0.46, "dopants": {"La": {"effective_coordination_number": 5.75, "oxygen_bond_angstrom": 2.412, "share_of_its_oxygens_on_Si": 0.17, "share_of_its_oxygens_on_Hf": 0.42}, "Nb": {"effective_coordination_number": 4.51, "oxygen_bond_angstrom": 1.913, "share_of_its_oxygens_on_Si": 0.25, "share_of_its_oxygens_on_Hf": 0.42}}, "Si_O_Si_bridges": 44, "oxygens_on_one_Si": 8, "O_O_bonds": 0}, "structure_from_the_learned_potentials": {"cell_angstrom": [10.5, 10.5, 30.0], "elements": "O O O O O O Si O O O O Si O Si O O O O O O Si Si O O O Si O O Si Si O O Si O O O Si Si O O O Si O Si O Si O O O O O Si Si Si O O Si Si O Si O Si O Si O O O Si O O O Si O O O Hf O O O Hf Hf Hf O O O Hf Hf O O O O O O O O O O O Hf O O Hf O Hf O Hf O O Hf Hf O O Hf O O Hf Hf Hf O O O O O Hf Hf Hf O O O O O O Hf O O O Hf Hf O O Hf Hf O O O O O O O O Nb O O Nb O La O La O O O Nb Nb O O O Nb O Nb O", "tags": "10001101011011010100010001101011110100110100101110011000110110110010001012112222121121221212222111111221211221212112211222212111121221121112221211111111111111111111111111", "positions_angstrom": [[7.549, 3.588, 13.819], [0.661, 9.747, 8.331], [6.392, 0.08, 6.067], [7.056, 6.276, 7.956], [0.872, 0.483, 10.65], [6.52, 4.524, 9.853], [3.548, 4.322, 8.578], [0.41, 0.597, 13.335], [1.014, 5.761, 5.709], [2.32, 8.794, 10.469], [5.689, 4.508, 15.29], [2.032, 4.522, 6.007], [1.78, 7.92, 12.804], [6.913, 9.69, 10.012], [0.21, 8.219, 6.213], [8.647, 2.134, 9.649], [8.786, 9.761, 7.056], [3.921, 5.249, 9.852], [6.623, 9.384, 8.481], [3.448, 2.837, 9.226], [7.683, 5.137, 8.887], [5.747, 7.704, 12.077], [4.848, 4.446, 7.609], [6.923, 8.059, 6.131], [3.56, 4.6, 5.356], [10.357, 5.854, 9.658], [4.887, 3.665, 11.837], [0.083, 6.417, 8.12], [1.664, 10.011, 9.593], [8.781, 2.547, 8.081], [8.488, 10.05, 10.395], [9.908, 3.476, 12.718], [2.834, 8.912, 12.018], [4.317, 8.417, 12.41], [0.452, 0.403, 5.953], [1.252, 5.273, 12.56], [10.4, 6.648, 6.51], [6.131, 1.59, 6.634], [0.425, 4.388, 10.269], [6.89, 7.82, 13.22], [1.228, 3.154, 5.558], [0.706, 3.906, 11.836], [7.602, 1.926, 7.193], [0.953, 1.858, 6.52], [0.469, 6.94, 10.685], [5.069, 4.354, 6.002], [8.761, 5.81, 9.893], [6.301, 8.448, 10.772], [8.237, 1.579, 12.245], [2.431, 1.623, 7.129], [10.278, 2.245, 7.574], [1.416, 0.955, 12.119], [8.021, 1.107, 10.73], [3.51, 1.493, 8.321], [5.62, 2.829, 5.682], [5.017, 1.381, 7.787], [7.262, 4.484, 15.191], [8.749, 2.579, 13.404], [8.871, 6.285, 6.023], [5.219, 4.846, 10.828], [2.739, 0.014, 12.41], [7.275, 6.494, 6.365], [5.523, 6.165, 11.725], [0.735, 6.801, 12.275], [2.263, 4.556, 7.619], [8.531, 4.134, 7.949], [6.431, 0.713, 10.466], [10.399, 9.663, 6.886], [6.222, 5.468, 5.61], [3.064, 0.186, 9.13], [2.662, 5.574, 15.487], [7.186, 9.444, 6.946], [5.663, 1.239, 19.009], [4.039, 10.265, 24.632], [4.061, 9.244, 20.355], [9.281, 8.199, 20.557], [9.275, 2.618, 22.631], [7.535, 7.825, 24.587], [7.541, 10.268, 24.635], [5.786, 3.866, 24.215], [5.737, 2.794, 20.445], [7.538, 1.207, 23.11], [2.338, 1.301, 18.916], [7.531, 9.364, 20.825], [4.036, 2.572, 24.582], [0.542, 0.135, 19.237], [4.041, 6.452, 23.109], [9.288, 0.088, 22.821], [2.837, 4.08, 18.283], [4.035, 5.015, 24.64], [9.295, 1.697, 18.768], [2.281, 2.612, 22.629], [0.541, 5.012, 24.644], [9.283, 7.866, 22.629], [5.79, 0.089, 22.817], [5.817, 4.272, 18.974], [7.534, 3.987, 20.773], [7.157, 6.428, 17.362], [2.379, 2.687, 20.453], [5.724, 6.8, 19.27], [0.704, 3.946, 20.374], [5.79, 9.117, 24.207], [5.784, 2.615, 22.626], [4.096, 5.471, 19.262], [7.536, 5.017, 24.644], [9.284, 2.947, 20.477], [4.327, 6.555, 17.286], [0.531, 2.57, 24.585], [9.285, 3.867, 24.219], [5.849, 8.226, 20.63], [5.79, 5.336, 22.825], [4.023, 1.49, 21.001], [7.538, 6.455, 23.114], [3.983, 6.738, 21.01], [1.678, 9.473, 15.236], [2.292, 9.114, 24.207], [0.542, 6.449, 23.112], [7.553, 0.219, 19.18], [2.28, 6.61, 19.096], [2.297, 7.861, 22.622], [7.53, 2.574, 24.587], [4.045, 7.823, 24.58], [9.289, 5.34, 22.832], [2.248, 8.049, 20.51], [4.038, 1.203, 23.107], [0.345, 5.581, 19.143], [0.526, 6.763, 20.967], [7.545, 6.762, 20.981], [0.497, 1.452, 20.875], [0.546, 7.82, 24.579], [7.607, 1.494, 20.821], [2.29, 5.334, 22.822], [9.289, 9.118, 24.212], [1.974, 9.263, 18.723], [0.562, 9.297, 20.788], [0.539, 10.261, 24.638], [7.52, 5.499, 19.282], [3.961, 10.468, 18.767], [3.948, 3.98, 20.66], [2.286, 0.086, 22.818], [0.537, 1.202, 23.112], [2.287, 3.866, 24.215], [6.287, 9.141, 18.679], [5.791, 7.864, 22.622], [6.614, 8.659, 15.792], [9.785, 7.091, 13.002], [7.664, 0.691, 16.986], [10.418, 0.5, 16.689], [5.877, 0.928, 14.561], [1.688, 2.586, 11.997], [7.127, 10.427, 15.342], [9.865, 8.266, 15.474], [8.02, 3.645, 16.397], [9.279, 2.292, 16.813], [0.308, 3.176, 16.583], [4.638, 2.985, 13.951], [9.176, 4.308, 18.895], [2.237, 7.618, 16.699], [8.496, 9.757, 14.192], [0.781, 5.659, 17.229], [2.85, 2.834, 15.462], [2.118, 4.183, 16.489], [0.051, 10.129, 15.021], [9.255, 6.835, 19.094], [9.287, 9.616, 18.994], [8.055, 5.912, 14.929], [8.511, 7.596, 14.275], [4.187, 9.242, 17.244], [5.814, 7.68, 17.364], [9.032, 1.741, 14.817]]}, "structure_after_r2SCAN": {"cell_angstrom": [10.5, 10.5, 30.0], "elements": "O O O O O O Si O O O O Si O Si O O O O O O Si Si O O O Si O O Si Si O O Si O O O Si Si O O O Si O Si O Si O O O O O Si Si Si O O Si Si O Si O Si O Si O O O Si O O O Si O O O Hf O O O Hf Hf Hf O O O Hf Hf O O O O O O O O O O O Hf O O Hf O Hf O Hf O O Hf Hf O O Hf O O Hf Hf Hf O O O O O Hf Hf Hf O O O O O O Hf O O O Hf Hf O O Hf Hf O O O O O O O O Nb O O Nb O La O La O O O Nb Nb O O O Nb O Nb O", "tags": "10001101011011010100010001101011110100110100101110011000110110110010001012112222121121221212222111111221211221212112211222212111121221121112221211111111111111111111111111", "positions_angstrom": [[7.475, 4.298, 13.492], [0.661, 9.747, 8.331], [6.392, 0.08, 6.067], [7.056, 6.276, 7.956], [0.837, 0.654, 10.53], [6.496, 4.562, 9.845], [3.548, 4.322, 8.578], [-0.046, 0.92, 13.044], [1.014, 5.761, 5.709], [2.197, 8.894, 10.553], [5.302, 5.195, 14.703], [2.032, 4.522, 6.007], [1.472, 8.081, 12.885], [6.593, 9.955, 9.969], [0.21, 8.219, 6.213], [8.676, 2.153, 9.644], [8.786, 9.761, 7.056], [3.88, 5.355, 9.762], [6.623, 9.384, 8.481], [3.448, 2.837, 9.226], [7.683, 5.137, 8.887], [5.461, 7.971, 12.002], [4.848, 4.446, 7.609], [6.923, 8.059, 6.131], [3.56, 4.6, 5.356], [10.34, 5.916, 9.643], [4.741, 3.968, 11.814], [0.083, 6.417, 8.12], [1.636, 10.082, 9.589], [8.781, 2.547, 8.081], [8.091, 10.216, 10.642], [9.742, 3.584, 12.458], [2.588, 9.023, 12.131], [4.0, 8.399, 12.614], [0.452, 0.403, 5.953], [1.093, 5.387, 12.549], [10.4, 6.648, 6.51], [6.131, 1.59, 6.634], [0.477, 4.479, 10.186], [6.7, 8.155, 13.028], [1.228, 3.154, 5.558], [0.616, 4.026, 11.758], [7.602, 1.926, 7.193], [0.953, 1.858, 6.52], [0.39, 7.038, 10.665], [5.069, 4.354, 6.002], [8.752, 5.814, 9.897], [5.621, 9.016, 10.785], [7.709, 2.002, 12.128], [2.431, 1.623, 7.129], [10.278, 2.245, 7.574], [1.21, 1.113, 12.045], [7.741, 1.338, 10.682], [3.51, 1.493, 8.321], [5.62, 2.829, 5.682], [5.017, 1.381, 7.787], [6.862, 5.061, 14.807], [8.401, 3.017, 13.17], [8.871, 6.285, 6.023], [5.188, 5.043, 10.745], [2.442, 0.118, 12.508], [7.275, 6.494, 6.365], [5.526, 6.472, 11.438], [0.541, 6.908, 12.267], [2.263, 4.556, 7.619], [8.531, 4.134, 7.949], [6.223, 1.057, 10.108], [10.399, 9.663, 6.886], [6.222, 5.468, 5.61], [3.064, 0.186, 9.13], [2.014, 6.069, 15.184], [7.186, 9.444, 6.946], [4.911, 1.922, 18.656], [3.279, 10.992, 24.268], [3.31, 9.945, 20.029], [8.528, 8.886, 20.196], [8.516, 3.346, 22.266], [6.776, 8.552, 24.222], [6.781, 10.995, 24.271], [5.027, 4.594, 23.85], [4.986, 3.494, 20.078], [6.778, 1.935, 22.745], [1.574, 1.993, 18.568], [6.766, 10.071, 20.506], [3.277, 3.3, 24.218], [-0.203, 0.811, 18.903], [3.282, 7.18, 22.744], [8.528, 0.816, 22.457], [2.035, 4.715, 18.059], [3.276, 5.743, 24.276], [8.549, 2.365, 18.483], [1.522, 3.34, 22.265], [-0.218, 5.739, 24.28], [8.524, 8.594, 22.265], [5.03, 0.817, 22.453], [5.056, 4.962, 18.599], [6.778, 4.714, 20.402], [6.437, 7.201, 17.0], [1.629, 3.408, 20.075], [4.959, 7.479, 18.918], [-0.067, 4.658, 20.04], [5.031, 9.845, 23.843], [5.024, 3.343, 22.262], [3.34, 6.163, 18.944], [6.777, 5.744, 24.28], [8.532, 3.669, 20.142], [3.614, 7.166, 16.921], [-0.228, 3.297, 24.221], [8.526, 4.594, 23.855], [5.094, 8.918, 20.27], [5.03, 6.064, 22.46], [3.26, 2.196, 20.621], [6.778, 7.183, 22.75], [3.224, 7.445, 20.647], [1.229, 10.325, 15.129], [1.532, 9.842, 23.843], [-0.218, 7.177, 22.748], [6.79, 0.891, 18.88], [1.532, 7.307, 18.723], [1.538, 8.589, 22.258], [6.771, 3.301, 24.223], [3.286, 8.55, 24.216], [8.53, 6.067, 22.468], [1.49, 8.751, 20.15], [3.278, 1.931, 22.743], [-0.405, 6.262, 18.785], [-0.228, 7.46, 20.595], [6.793, 7.474, 20.602], [-0.249, 2.17, 20.521], [-0.213, 8.548, 24.215], [6.838, 2.215, 20.481], [1.53, 6.062, 22.458], [8.529, 9.846, 23.848], [1.235, 9.952, 18.403], [-0.194, 9.987, 20.452], [-0.22, 10.989, 24.274], [6.764, 6.204, 18.901], [3.182, 11.155, 18.448], [3.22, 4.693, 20.345], [1.526, 0.814, 22.454], [-0.223, 1.929, 22.748], [1.528, 4.593, 23.85], [5.555, 9.818, 18.348], [5.031, 8.592, 22.258], [5.647, 9.465, 15.452], [9.546, 7.191, 12.876], [7.009, 1.288, 16.682], [9.796, 1.085, 16.568], [5.449, 1.644, 14.17], [1.619, 2.732, 11.995], [6.553, 11.014, 15.028], [9.71, 8.756, 15.18], [7.289, 4.1, 16.075], [8.601, 2.851, 16.576], [-0.423, 3.793, 16.238], [3.977, 3.547, 13.851], [8.424, 4.986, 18.517], [1.53, 8.21, 16.339], [8.042, 10.107, 14.143], [0.061, 6.27, 16.868], [2.154, 3.333, 15.337], [1.382, 4.758, 16.232], [-0.46, 10.755, 14.863], [8.518, 7.52, 18.72], [8.523, 10.296, 18.674], [7.776, 6.455, 14.904], [8.324, 7.993, 14.049], [3.413, 9.843, 16.989], [5.03, 8.385, 17.02], [8.559, 2.154, 14.578]]}, "run_times": ["melt and quench of 2 cells with the learned potential PET-MAD, 64 runs (170 atoms): 2,543 to 5,488 s each on 4 vCPUs (AMD EPYC, Intel Xeon).", "r²SCAN relaxation, 128 runs (170 atoms): 110 to 845 s each on 16 vCPUs (AMD EPYC, Intel Xeon).", "HSE06 single point, 4 runs (170 atoms): 463 to 545 s each on 16 vCPUs (AMD EPYC)."]}